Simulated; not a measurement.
{"material": "amorphous Si₆₁Al₃₀Ge₉ oxide", "family": "silicate glasses and oxynitrides", "design": {"base": "Si", "second": "Al", "second_percent": 30, "third": "Ge", "third_percent": 9, "fourth": null, "fourth_percent": 0, "nitrogen": 0}, "nominal_atomic_percent": {"Al": 10.53, "Ge": 3.16, "O": 64.91, "Si": 21.4}, "method": "One cell of this glass, which learned potentials quenched from the melt and DFT then relaxed. One cell's values scatter about the glass's. Springs kept the hot anions from pairing. So fast a quench leaves more disorder than a real glass has, and the composition may really crystallise or unmix. VASP then calculated the cells in r²SCAN+rVV10 at one k-point, without spin. A cell counts as relaxed if no force is over 0.15 eV/Å. A learned potential proposes how the ions follow a strain or a field, and directions in which it slides are pinned. That can leave one cell's modulus a fifth too high. The moduli are Voigt's averages, an upper bound. Neighbours are counted within 1.32 times the cation's usual distance to its three nearest anions, and their means are over the cations. The mean bond length averages each kind of bond's median. The formation energy is from the elements' crystals and molecules, whose runs had their own cutoff and k-meshes, with no correction. The electrons' responses are plain r²SCAN's. The spectrum is of independent electrons on a finer mesh, with the empty bands raised by HSE06's shift. Tauc's line is fitted where α is 30,000 to 200,000 per cm, and no gap is given where it ends well below the cells' lowest transitions. The index is at 633 nm, from ε∞ in a finite field, with that spectrum's dispersion.", "check_against_measurements": {"summary": "Against measurements on dense films and bulk glasses of oxides and oxynitrides, this method's mean error, and its root-mean-square error in a change, were: density 1% low and 5% (45 cases); Young's modulus 18% low and 21% (29 cases); index 1% high and 3% (34 cases); dielectric constant κ 3% low and 37% (76 cases); Tauc gap 13% low and 23% (31 cases, and 1 with no value). Over amorphous materials of all sorts, they were 1% high and 2% for 50 bond lengths, and 1% high and 13% for 53 coordination numbers. No formation energy or thermal conductivity was compared.", "properties": {"density": {"bar": "met", "least_change_taken_as_resolved": "12%"}, "Young's modulus": {"bar": "missed, with an error in a change of 21% (23% among films), against a bar of 11% and 64% for predicting no change", "least_change_taken_as_resolved": "26%"}, "refractive index": {"bar": "missed, with an error in a change of 4.1% among films, against a bar of 3.5% and 19% for predicting no change", "least_change_taken_as_resolved": "7%"}, "dielectric constant κ": {"bar": "missed, with an error in a change of 37% (45% among films), against a bar of 15% and 90% for predicting no change", "least_change_taken_as_resolved": "45%"}, "Tauc gap": {"bar": "missed, with an error in a change of 23%, against a bar of 9% and 39% for predicting no change", "least_change_taken_as_resolved": "26%"}, "mean bond length": {"bar": "missed, with an error in a change of 2.7% among films, against a bar of 2% and 22% for predicting no change", "least_change_taken_as_resolved": "4%"}, "mean coordination number": {"bar": "missed, with an error in a change of 13% (15% among films), against a bar of 10% and 69% for predicting no change", "least_change_taken_as_resolved": "17%"}}}, "atoms_in_the_cell": {"Al": 10, "Ge": 3, "O": 63, "Si": 21}, "density_g_per_cm3": 2.469, "youngs_modulus_gpa": 78.452, "mean_coordination": 4.059, "mean_bond_length_angstrom": 1.675, "formation_energy_ev_per_atom": -2.879, "static_dielectric_constant": 4.756, "refractive_index": 1.509, "tauc_gap_ev": 5.969, "bulk_modulus_gpa": 55.623, "shear_modulus_gpa": 31.011, "electronic_dielectric_constant": 2.249, "hse06_gap_between_levels_at_gamma_ev": 4.735, "failures": [], "structure_from_the_learned_potential": {"cubic_cell_side_angstrom": 11.217, "positions_angstrom": {"Al": [[10.67, 0.552, 5.421], [6.567, 11.01, 2.288], [3.428, 7.647, 5.903], [5.498, 5.928, 6.345], [9.89, 7.253, 10.254], [10.051, 8.654, 1.473], [2.55, 4.82, 7.207], [7.549, 4.451, 7.403], [2.693, 4.309, 0.297], [2.209, 1.144, 4.215]], "Ge": [[5.609, 10.231, 10.678], [0.641, 4.149, 4.247], [4.803, 8.423, 1.732]], "O": [[0.278, 1.034, 10.435], [5.679, 1.996, 5.913], [4.736, 10.608, 9.243], [3.674, 6.116, 6.787], [10.603, 0.098, 3.627], [1.492, 2.722, 3.985], [7.185, 9.803, 10.095], [9.369, 8.814, 11.058], [1.776, 7.454, 1.954], [0.33, 7.436, 9.661], [4.285, 4.954, 11.104], [5.782, 4.257, 7.3], [3.437, 3.406, 6.789], [8.98, 8.561, 2.784], [10.366, 3.88, 8.037], [6.387, 9.095, 2.388], [9.565, 8.082, 6.986], [1.236, 0.151, 5.498], [4.641, 6.746, 1.956], [5.871, 4.577, 2.155], [2.855, 1.081, 9.934], [3.151, 4.487, 1.988], [7.833, 4.146, 3.622], [2.682, 7.169, 4.422], [5.217, 7.799, 5.952], [2.814, 0.116, 7.582], [8.069, 4.328, 9.032], [5.62, 10.502, 5.985], [5.701, 5.294, 4.761], [9.486, 9.998, 8.743], [9.66, 2.851, 10.487], [9.076, 1.925, 4.081], [7.315, 8.803, 4.799], [3.609, 9.114, 2.793], [1.813, 0.366, 2.709], [1.743, 5.269, 8.729], [7.343, 6.228, 6.992], [8.524, 7.169, 9.177], [1.121, 9.23, 3.715], [1.053, 4.314, 6.224], [8.255, 3.513, 6.159], [10.396, 5.349, 10.073], [0.627, 5.251, 2.844], [1.397, 5.651, 0.162], [10.155, 1.691, 1.543], [0.517, 9.798, 7.441], [7.094, 8.759, 7.418], [10.801, 2.1, 6.154], [3.711, 0.763, 4.854], [6.048, 0.535, 3.712], [10.582, 6.975, 1.059], [2.73, 9.129, 6.296], [4.804, 1.844, 8.328], [1.661, 3.199, 10.769], [7.217, 6.667, 3.134], [5.719, 0.08, 0.809], [4.784, 8.783, 0.049], [8.27, 0.039, 2.278], [1.199, 2.385, 8.278], [11.176, 9.953, 1.492], [9.642, 10.633, 6.171], [9.04, 0.283, 10.833], [10.186, 4.305, 4.57]], "Si": [[1.855, 10.377, 6.708], [2.318, 8.214, 3.281], [9.416, 0.976, 2.798], [0.666, 10.505, 2.803], [10.119, 9.605, 7.301], [3.825, 0.613, 8.733], [10.107, 1.446, 11.143], [6.299, 9.052, 6.038], [6.615, 5.178, 3.461], [8.159, 7.546, 7.67], [9.568, 4.044, 9.428], [5.272, 0.641, 5.087], [8.812, 3.448, 4.675], [8.752, 10.073, 10.154], [4.541, 5.186, 1.484], [4.907, 2.854, 7.052], [1.494, 1.926, 9.837], [0.248, 3.104, 7.17], [0.783, 5.916, 9.808], [7.538, 8.217, 3.321], [0.758, 6.277, 1.605]]}}, "structure_relaxed_by_dft": {"cubic_cell_side_angstrom": 11.194, "positions_angstrom": {"Al": [[10.634, 0.563, 5.397], [6.554, 10.989, 2.274], [3.43, 7.631, 5.883], [5.485, 5.916, 6.338], [9.866, 7.238, 10.252], [10.034, 8.651, 1.463], [2.549, 4.819, 7.197], [7.527, 4.444, 7.402], [2.673, 4.295, 0.312], [2.205, 1.151, 4.205]], "Ge": [[5.594, 10.201, 10.641], [0.645, 4.161, 4.259], [4.795, 8.394, 1.731]], "O": [[0.281, 1.003, 10.416], [5.676, 2.006, 5.887], [4.721, 10.577, 9.205], [3.671, 6.11, 6.78], [10.593, 0.098, 3.611], [1.473, 2.719, 3.983], [7.166, 9.773, 10.05], [9.342, 8.804, 11.036], [1.776, 7.447, 1.943], [0.323, 7.436, 9.64], [4.266, 4.926, 11.082], [5.763, 4.256, 7.29], [3.423, 3.401, 6.764], [8.976, 8.542, 2.783], [10.347, 3.906, 8.017], [6.383, 9.075, 2.381], [9.546, 8.052, 6.952], [1.224, 0.158, 5.472], [4.634, 6.718, 1.961], [5.863, 4.544, 2.15], [2.86, 1.083, 9.919], [3.136, 4.472, 2.0], [7.821, 4.127, 3.626], [2.659, 7.134, 4.42], [5.213, 7.784, 5.93], [2.794, 0.126, 7.561], [8.042, 4.319, 9.031], [5.616, 10.493, 5.978], [5.674, 5.274, 4.753], [9.477, 9.973, 8.716], [9.664, 2.846, 10.457], [9.083, 1.914, 4.093], [7.311, 8.787, 4.793], [3.612, 9.087, 2.811], [1.829, 0.367, 2.698], [1.747, 5.256, 8.716], [7.325, 6.214, 6.976], [8.515, 7.159, 9.159], [1.111, 9.208, 3.708], [1.056, 4.314, 6.217], [8.23, 3.491, 6.168], [10.376, 5.346, 10.066], [0.61, 5.248, 2.839], [1.394, 5.643, 0.165], [10.136, 1.695, 1.539], [0.524, 9.755, 7.404], [7.081, 8.748, 7.41], [10.772, 2.092, 6.163], [3.7, 0.764, 4.856], [6.035, 0.536, 3.695], [10.555, 6.972, 1.045], [2.749, 9.129, 6.243], [4.797, 1.837, 8.298], [1.637, 3.187, 10.768], [7.201, 6.647, 3.134], [5.703, 0.076, 0.796], [4.78, 8.747, 0.044], [8.255, 0.034, 2.278], [1.197, 2.388, 8.275], [11.163, 9.944, 1.474], [9.616, 10.611, 6.147], [9.008, 0.289, 10.802], [10.166, 4.303, 4.593]], "Si": [[1.853, 10.36, 6.672], [2.31, 8.191, 3.282], [9.403, 0.974, 2.794], [0.675, 10.489, 2.789], [10.101, 9.577, 7.27], [3.813, 0.612, 8.707], [10.089, 1.439, 11.118], [6.29, 9.04, 6.026], [6.598, 5.155, 3.46], [8.142, 7.528, 7.653], [9.55, 4.048, 9.415], [5.264, 0.645, 5.074], [8.797, 3.437, 4.688], [8.732, 10.053, 10.122], [4.531, 5.158, 1.485], [4.895, 2.853, 7.027], [1.489, 1.916, 9.83], [0.247, 3.105, 7.165], [0.788, 5.919, 9.788], [7.532, 8.197, 3.315], [0.751, 6.272, 1.598]]}}, "run_times": ["melt and quench on the learned potential PET-MAD-S 1.6 (with VASP's single points, to correct its pressure), 6 runs (97 to 102 atoms): 4,599 to 6,062 s each on 4 vCPUs (Intel Xeon).", "r²SCAN+rVV10 relaxation in VASP, 6 runs (97 to 102 atoms): 429 to 1,832 s each on 16 vCPUs (AMD EPYC, Intel Xeon).", "r²SCAN response to a field in VASP, 4 runs (97 to 102 atoms): 1,320 to 2,089 s each on 16 vCPUs (AMD EPYC).", "r²SCAN response to a field in VASP (again, by damped steps, as the Born charges had missed their sum rule) (97 atoms): 2,574 s on 16 vCPUs (Intel Xeon).", "r²SCAN+rVV10 force constants in VASP, 4 runs (97 to 102 atoms): 1,057 to 1,954 s each on 16 vCPUs (AMD EPYC, Intel Xeon).", "r²SCAN+rVV10 elastic constants in VASP, 6 runs (97 to 102 atoms): 1,451 to 2,445 s each on 16 vCPUs (AMD EPYC, Intel Xeon).", "HSE06 levels in VASP, 4 runs (97 to 102 atoms): 173 to 198 s each on 16 vCPUs (AMD EPYC).", "r²SCAN optical spectrum in VASP, 4 runs (97 to 102 atoms): 347 to 818 s each on 16 vCPUs (AMD EPYC, Intel Xeon)."]}